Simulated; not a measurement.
{"formula": "Sc2PdGa", "space_group": "Fm-3m", "property": "Bader charges", "method": {"name": "r²SCAN, with Bader's analysis of the density", "program": "our DFT code", "known_error": "In our tests on over 100 crystals, our DFT code's and VASP's mean charges of an element differed by 0.01 e in the median, and by about 0.3 e at most, in perchlorates, where our DFT code's match a calculation with all the electrons."}, "notes": ["A Bader charge is not an oxidation state: in a salt it's usually smaller, and in an alloy it also counts how the atoms share the space.", "Our own script averages the atoms' charges, and gives any maximum of the density on a bond between two like atoms of a non-metal or metalloid to those atoms.", "Electrons between the atoms, as in an electride, count as an atom's unless the density has a maximum there."], "structure": {"cell": {"a": 6.653}, "sites": [["Sc", "8c", 0.25, 0.25, 0.25], ["Pd", "4a", 0, 0, 0], ["Ga", "4b", 0.5, 0.5, 0.5]], "relaxed_in": "r²SCAN", "starting_structure": "a calculated one from the Alexandria database"}, "values": {"mean_charges_e": {"Sc": 1.54, "Pd": -1.73, "Ga": -1.35}, "mean_basin_volumes_Å3": {"Sc": 11.4, "Pd": 26.4, "Ga": 24.4}}, "ground_state": {"method": "r²SCAN", "program": "our DFT code", "energy_above_hull_meV_per_atom": 17, "magnetic_order": "none"}, "notes_on_the_results": {"notes": ["The remaining notes are on the crystal's structure and ground state.", "Another structure of this formula, one from OQMD in space group P4/mmm, lies 12 meV per atom below the crystal."]}, "run_times": {"this_property": ["Our DFT code, r²SCAN single point with Bader charges (4 atoms, 14×14×14 k-mesh): 12 s on 4 vCPUs (Intel Xeon)."]}}